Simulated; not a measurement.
{"formula": "La2OTe2", "space_group": "Ibam", "property": "lattice thermal conductivity", "of": {"temperature_K": 300}, "method": {"name": "the phonons' Boltzmann equation with three-phonon, four-phonon and isotope scattering, and wave-like tunnelling between branches, on forces from r²SCAN+rVV10", "program": "The DFT code, phono3py 4.13 and FourPhonon 1.3, with our own scripts for the force constants", "known_error": "In our test of r²SCAN near 300 K on 44 crystals that are bonded in three dimensions, it lay typically 13% above single crystals' measured values and 50% above polycrystals', and one in ten was off by a factor of 2."}, "notes": ["The crystal is taken as perfectly ordered, and any mixing of its elements on one kind of site, as in a solid solution, would usually lower the conductivity, and greatly if their masses differ widely.", "The conductivity is a mean over directions, for the perfect lattice as it is at 0 K, whether or not that survives to this temperature.", "The force constants were fitted to the forces in 128 randomly displaced supercells, with Born charges found by perturbation theory with r²SCAN.", "The strongest bonds set the cubic forces' share, which says little of a loosely held atom.", "The carriers' medians are weighted by the heat that each mode carries, and that of the free path needn't be the product of the other two. These medians follow whichever modes still carry the heat, so more scattering can raise them.", "The carriers' speed along a direction is only its part that way, and the figures that name no direction are of the mean.", "Branches are counted from the lowest at each wavevector.", "The phonons' mesh has 990 wavevectors, and a listed mode's share of the heat is that of all its equivalent wavevectors together. The modes nearest Γ also stand for the longer waves that the mesh misses, so their shares, and those of the lowest frequencies, depend on the mesh.", "Tunnelling between branches is in the conductivity, and is left out of the shares of the heat and of the medians.", "Wavevectors q are in the reciprocal axes of the conventional cell. After ≡ comes the shortest equivalent one.", "The values leave out spin–orbit coupling.", "The remaining notes are on the crystal's structure and ground state.", "Without spin–orbit coupling, a narrow gap in r²SCAN+rVV10 of a compound of Sb, Te, Hg or Tl can be too wide as well as too narrow.", "With spin–orbit coupling a gap in r²SCAN+rVV10 is usually too narrow, so it needn't be nearer the real one than the gap without."], "values": {"conductivity_W_per_m_K": 2.4, "conductivity_by_axis_W_per_m_K": {"a": 1.9, "b": 1.7, "c": 3.5}, "isotopically_pure_conductivity_W_per_m_K": 2.4, "conductivity_in_100_nm_grains_W_per_m_K": 1.8, "conductivity_by_axis_within_one_100_nm_grain_W_per_m_K": {"a": 1.4, "b": 1.2, "c": 2.7}, "frequency_below_which_heat_is_carried_in_100_nm_grains_cm-1": {"50%": 51, "90%": 130}, "percent_of_heat_by_the_lowest_three_branches_in_100_nm_grains": 59, "lattice_thermal_diffusivity_mm2_per_s": 1.7, "isochoric_heat_capacity_MJ_per_m3_K": 1.4, "heat_carriers": {"median_free_path_nm": 21, "median_speed_km_per_s": 1.9, "median_lifetime_ps": 9.4, "percent_of_heat_capacity_that_carries_half_the_heat": 1.5}, "heat_carriers_along_the_best_direction": {"median_speed_km_per_s": 1.7, "median_lifetime_ps": 7.5, "percent_of_heat_capacity_that_carries_half_the_heat": 1.5}, "heat_carriers_along_the_worst_direction": {"median_speed_km_per_s": 1.3, "median_lifetime_ps": 11, "percent_of_heat_capacity_that_carries_half_the_heat": 0.49}, "frequency_below_which_heat_is_carried_cm-1": {"50%": 42, "90%": 113}, "percent_of_heat_by_frequency_cm-1": {"0 to 50": 60, "50 to 100": 27, "100 to 150": 7, "150 to 200": 1, "200 to 250": 0, "250 to 300": 1, "over 300": 4}, "percent_of_heat_by_branch": {"1": 22, "2": 23, "3": 23, "4": 3, "5": 3, "6": 3, "7 to 30": 23}, "modes_that_carry_the_most_heat": [{"branch": 3, "at": "q = (1/9, 1/5, 1/11)", "equivalent_wavevectors": 8, "frequency_cm-1": 34, "speed_km_per_s": 3.7, "lifetime_ps": 23, "percent_of_heat": 2.4}, {"branch": 3, "at": "q = (0, 1/5, 1/11)", "equivalent_wavevectors": 4, "frequency_cm-1": 27, "speed_km_per_s": 3.8, "lifetime_ps": 35, "percent_of_heat": 2.1}, {"branch": 1, "at": "q = (0, 1/5, 0)", "equivalent_wavevectors": 2, "frequency_cm-1": 9, "speed_km_per_s": 1.7, "lifetime_ps": 260, "percent_of_heat": 1.9}, {"branch": 2, "at": "q = (0, 0, 1/11)", "equivalent_wavevectors": 2, "frequency_cm-1": 11, "speed_km_per_s": 2.2, "lifetime_ps": 140, "percent_of_heat": 1.6}, {"branch": 3, "at": "q = (1/9, 0, 1/11)", "equivalent_wavevectors": 4, "frequency_cm-1": 29, "speed_km_per_s": 4.0, "lifetime_ps": 22, "percent_of_heat": 1.6}, {"branch": 2, "at": "q = (1/9, 0, 0)", "equivalent_wavevectors": 2, "frequency_cm-1": 12, "speed_km_per_s": 2.2, "lifetime_ps": 110, "percent_of_heat": 1.5}, {"branch": 2, "at": "q = (1/9, 1/5, 0)", "equivalent_wavevectors": 4, "frequency_cm-1": 15, "speed_km_per_s": 2.0, "lifetime_ps": 78, "percent_of_heat": 1.4}, {"branch": 1, "at": "q = (0, 0, 1/11)", "equivalent_wavevectors": 2, "frequency_cm-1": 8, "speed_km_per_s": 1.7, "lifetime_ps": 220, "percent_of_heat": 1.4}], "heat_capacity_weighted_anharmonic_linewidth_percent_of_frequency": 2.5, "cubic_forces_at_classical_thermal_displacements_percent_of_harmonic": 16, "four_phonon_percent_of_heat_carrying_phonons_scattering": 7, "tunnelling_percent_of_conductivity": 7}, "structure": {"cell": {"a": 6.837, "b": 12.998, "c": 6.313}, "sites": [["La", "8j", 0.1872, 0.0998, 0], ["O", "4a", 0, 0, 0.25], ["Te", "8j", 0.1719, 0.3521, 0]], "relaxed_in": "r²SCAN+rVV10", "starting_structure": "a calculated one from the Alexandria database"}, "ground_state": {"method": "r²SCAN+rVV10", "program": "dft", "energy_above_hull_meV_per_atom": 45, "magnetic_order": "none"}, "notes_on_the_results": {"notes": ["The conductivity would be 8% higher without four-phonon scattering, and 1% lower in the relaxation-time approximation.", "Our own correction for the longest sound waves, which phono3py's mesh samples poorly, gives 9% of the conductivity.", "The grains' walls are taken to scatter every phonon. The conductivity in grains includes 0.17 W/(m K) of tunnelling, which was calculated again with the walls' scattering added to the modes' widths. The values by axis within one grain include tunnelling.", "Tunnelling isn't calculated again for the mean values without four-phonon scattering and with one isotope of each element, but is held at 0.17 W/(m K).", "By the fitted force constants, the lowest optical mode at Γ is 65 cm⁻¹, moving the atoms mostly along c, with 62% of its kinetic energy on Te and 37% on La; and the lowest mode of the waves that double the cell, at the zone-boundary point q = (0, 0, 1) ≡ (0, 1, 0), is 31 cm⁻¹, moving the atoms mostly along a, with 63% of its kinetic energy on La and 33% on Te. Under 40 cm⁻¹ the fit can be off by tens of cm⁻¹, and can hide a weak instability. A mode can be low because its atoms are heavy, so these shares needn't show which atom is held most loosely.", "A separate calculation of its harmonic spectrum, by frozen waves, found no imaginary mode at its own wavevectors."]}, "run_times": {"this_property": ["Drawing of randomly displaced supercells: 2 s on 4 vCPUs (Intel Xeon).", "r²SCAN+rVV10 single point, 120 runs: from 7 s (30 atoms, 2×2×2 k-mesh) to 49 s (50 atoms, 2×2×2 k-mesh) on 16 vCPUs, summing to 34 min.", "r²SCAN+rVV10 single point, 12 runs (30 atoms, 6 k-points): 21 to 32 s each on 4 vCPUs, summing to 4.7 min.", "r²SCAN DFPT permittivity and Born charges with their ground state (10 atoms, 75 k-points, further k-points of its own for the field's response): 44 s on 16 vCPUs (Intel Xeon).", "phono3py and FourPhonon, phonon Boltzmann transport with three-phonon scattering and randomly sampled four-phonon processes, after a fit of force constants to given forces (10 atoms, 990 three-phonon q-points): 3.3 min on 16 vCPUs (AMD EPYC).", "Together these used 10 vCPU-hours."]}}